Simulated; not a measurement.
{"formula": "Ca2(O2)F2", "space_group": "C2/m", "property": "orbital make-up of the electronic states", "method": {"name": "r²SCAN, with Löwdin's projections of the states", "program": "our DFT code", "known_error": "In our tests on 61 crystals, our DFT code and VASP agreed within 0.05 eV on a centre and 1 point on a share nine times in ten, but another choice of orbitals often changes a share by 10 to 60% of itself, and typically moves a centre by 0.1 eV, or by 0.3 for an early metal's d and 0.7 for a metal's p."}, "notes": ["Our DFT code projects the states on free atoms' orbitals, made orthogonal by Löwdin's method, and our own script averages over energy, so counts and shares are approximate.", "A shell's centre is the mean energy of the middle 80% of its filled states, over all its element's atoms, and its marks are the means around their 10% and 90% points. Its count includes its share of the bonds, so a formally empty shell has one too.", "What a shell has below the lowest energy that is counted, as in the 2s bands of N, O and F, is left out, so its count can be short.", "Energies are from the valence-band top, and states are counted down to −12 eV. A shell may have gaps between its marks, so its centre is a mean and needn't be a level. Weight in a distant band can pull a mark far out, and the centre too.", "The shares of the highest filled and the lowest empty state are means over any states that are degenerate with them. Those within 0.3 eV can differ, since a flatter band nearby can outweigh that state.", "The rest of the states lies in shells that aren't named, such as most elements' outer s, or in no orbital, as between the atoms. Most metals' empty p shells aren't projected on, so their neighbours' counts and shares take in part of that weight.", "The empty d shell of Ca is projected on for the shares, and not for the counts.", "The d shell of Ca is wide enough to take in part of the neighbours' states, so its weight in the filled states can be too high.", "The remaining notes are on the crystal's structure and ground state.", "The gap in r²SCAN is typically 20 to 30% too narrow, by our tests."], "caution": "The crystal's structure or ground state is in some doubt; see the notes after the results.", "structure": {"cell": {"a": 5.994, "b": 4.197, "c": 6.156, "beta": 93.66}, "sites": [["Ca", "4i", 0.1999, 0, 0.759], ["O", "4g", 0, 0.3235, 0], ["F", "4i", 0.189, 0, 0.3758]], "relaxed_in": "r²SCAN", "starting_structure": "a calculated one from the Open Quantum Materials Database"}, "values": {"filled_shells": {"O 2p": {"electrons_per_atom": 4.7, "centre_eV": -3.23, "lower_mark_eV": -5.8, "upper_mark_eV": -0.6}, "F 2p": {"electrons_per_atom": 5.8, "centre_eV": -4.49, "lower_mark_eV": -5.3, "upper_mark_eV": -3.8}}, "shares_within_0.3_eV_of_the_valence_band_top_percent": {"O 2p": 94, "Ca 3d": 5, "the rest": 1}, "shares_within_0.3_eV_of_the_conduction_band_bottom_percent": {"O 2p": 59, "Ca 3d": 23, "F 2p": 1, "the rest": 17}, "shares_of_the_highest_filled_state_percent": {"O 2p": 95, "Ca 3d": 4}, "shares_of_the_lowest_empty_state_percent": {"O 2p": 55, "Ca 3d": 26, "F 2p": 1, "the rest": 18}}, "ground_state": {"method": "r²SCAN", "program": "our DFT code", "energy_above_hull_meV_per_atom": 27, "magnetic_order": "none"}, "notes_on_the_results": {"notes": ["The remaining notes are on the crystal's structure and ground state.", "Another structure of this formula, one from OQMD in space group C2/m too but with its atoms arranged differently, lies 22 meV per atom below the crystal."]}, "run_times": {"this_property": ["Our DFT code, r²SCAN single point with density of states, 2 runs (6 atoms, 196 k-points, 2,304-point k-mesh for the density of states): 7 to 8 s each on 16 vCPUs (AMD EPYC).", "Of these, the runs added for the analysis of the shells (methods run: r²SCAN) used 2.1 vCPU-minutes.", "Of these, the runs added for the analysis of the band edges (methods run: r²SCAN) used 1.9 vCPU-minutes.", "A calculation may also rest on runs that weren't added for it."]}}